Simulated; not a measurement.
{"formula": "Sr(NH3)2Cl2", "space_group": "C2/m", "property": "band gap", "method": {"name": "HSE06, without phonons or spin–orbit coupling, but for the values that name the coupling", "program": "dft"}, "notes": ["Coordinates of k are in the reciprocal axes of the conventional cell."], "values": {"band_gap_eV": 6.39, "gap_type": "direct", "valence_top_at": "Γ", "conduction_bottom_at": "Γ", "least_direct_gap_eV": 6.39, "band_gap_with_spin_orbit_eV": 6.39}, "structure": {"cell": {"a": 12.945, "b": 4.345, "c": 5.982, "beta": 94.23}, "sites": [["Sr", "2a", 0, 0, 0], ["N", "4i", 0.1386, 0, 0.3475], ["H", "4i", 0.2117, 0, 0.2946], ["H", "8j", 0.1338, 0.1856, 0.4503], ["Cl", "4i", 0.3921, 0, 0.2009]], "relaxed_in": "r²SCAN+rVV10", "starting_structure": "a calculated one from the Alexandria database"}, "ground_state": {"method": "r²SCAN+rVV10", "program": "dft", "energy_above_hull_meV_per_atom": 0, "band_gap_eV": 5.41, "magnetic_order": "none"}, "notes_on_the_results": {"notes": ["The valence bands are as high at the zone-boundary point k = (1, 0, 0), to within 0.01 eV.", "Spin–orbit coupling doesn't change the gap in r²SCAN on this structure, and so is taken not to change HSE06's.", "The remaining notes are on the crystal's structure and ground state.", "The crystal's relaxation began in space group P-1 with 11 atoms in the primitive cell, and ended within 0.03 Å of the higher symmetry of space group C2/m."], "on_the_method": {"known_error": "In our tests on 19 halides to which it gave over 6 eV, HSE06 was 2 eV narrower than the measured gap on average."}}, "run_times": {"this_property": ["HSE06 single point with band energies (11 atoms, 40 k-points, bands at 5 k-points): 11 s on 16 vCPUs (Intel Xeon).", "r²SCAN single point (11 atoms, 60 k-points): 6 s on 4 vCPUs (AMD EPYC).", "r²SCAN single point (11 atoms, 270 k-points): 6 s on 16 vCPUs (AMD EPYC).", "r²SCAN single point with band energies (11 atoms, 60 k-points, bands at 194 k-points): 4 s on 16 vCPUs (Intel Xeon).", "r²SCAN single point with band energies (11 atoms, 60 k-points, bands at 29 k-points): 9 s on 4 vCPUs (AMD EPYC).", "r²SCAN+SOC single point with band energies (11 atoms, 60 k-points, with a search for the band edges over many further k-points): 7 s on 16 vCPUs (AMD EPYC).", "Together these used 8.5 vCPU-minutes.", "Of these, the runs added for a study of the band edges with spin–orbit coupling (methods run: r²SCAN, r²SCAN+SOC) used 5.5 vCPU-minutes.", "A calculation may also rest on runs that weren't added for it."]}}